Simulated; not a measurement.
{"property": "binding energies and charge levels of a defect pair", "host": "SiGe, ordered as zinc blende (the real alloy is random)", "formula": "SiGe", "space_group": "F-43m", "defect": "As on a site of Si next to an interstitial F", "symbol": "As_Si–F_i", "method": "The defects' values and the gaps are calculated by DFT, and not measured. The main ones are the hybrid HSE06's, with r²SCAN's beside them where those were obtained. The program is the DFT code, a plane-wave PAW code, at 420 eV, with one mean-value k-point in each supercell. In every functional the cell is held at r²SCAN's lattice, and the host's sites and the distances between them are r²SCAN's. At each charge r²SCAN relaxed many starts in the small cell (sites, bonds made or broken, spins and random moves), and the best of those in the main cell. HSE06 then relaxed the best few at the charges that might be stable, with further starts where a carrier might settle on one atom. In the main cell the lowest states' energies add r²SCAN's change from that k-point to a 2×2×2 mesh. Charged cells have Kumagai and Oba's correction (Phys. Rev. B 89, 195205), by our own code, with the static permittivity. Band edges are the perfect crystal's in the same functional, a hybrid's from a coarse mesh plus r²SCAN's change to a fine one, and they aren't shifted to the measured gap. As a check of the size, r²SCAN's lowest structures were relaxed again in the large cell. There is no spin–orbit coupling, dispersion term or vibrational energy. Each run's spin is collinear and fixed. Open shells with no net spin were tried only on dangling bonds in a covalent crystal, or where some moments had turned over by themselves. Holes on separate anions were mostly tried only with parallel spins, so their net spin is undecided.", "known_error": "Against 60 measured levels of pairs, most of them in Si and none a deep one in an oxide, this method's HSE06 missed by 0.09 eV on average and by at most 0.42, so close levels or spins may be in the wrong order, and 14 of the 60 came out metastable or at or beyond a band's edge. Against 18 measured binding energies HSE06 missed by 0.21 eV on average and by at most 0.74, nearly always binding too strongly. Other functionals' values weren't checked against measurements. Levels in wide-gap oxides and nitrides are probably less sure, since they move with the share of exact exchange. The large cell moved about 95% of r²SCAN's levels and bindings by 0.09 eV or less, though it tends to move a layered host's further. Searching 61 defects again, with three times the random moves, found a lower state in HSE06 for 5 of them, by 0.2 to 0.5 eV, and at 7 of 183 stable charges.", "definitions": "The two parts are nearest neighbours of their kinds of site, and an interstitial lies beside its partner or on an atom beside it. A binding energy is the separate parts' energy less the pair's, so it's positive where they attract. At a fixed charge the parts share it in the cheapest way that their counted states allow, which may leave a hole (h⁺) or an electron (e⁻) to the crystal. At a given Fermi level each has its own stable charge, and electrons come and go at that level. A neutral defect is the lowest of its neutral state and its charged ones with their carriers given to the crystal, at the band's edge or self-trapped. Each charge has the lowest sites, shape and spin that were found for it, so a level may join states on unlike sites. Levels are thermodynamic. Stable charges, structures and unlabelled values are HSE06's. A level at or just beyond an edge is of a localised state, and may lie inside the real gap, above all where HSE06's is too narrow. Another functional's values are for the same charges, from its own valence band, and may lie outside its own gap. They're left out where no such state was obtained in it, or its lowest isn't counted. A state isn't counted if a carrier has over 30% of its weight spread on the far half of the atoms, so shallow, hydrogen-like levels are missing, and such a donor or acceptor shows as charged across the gap. Nor is one in which the host breaks down at an extreme charge, by joining its anions with more holes than the parts bring or by further atoms leaving their sites, though most that have a milder charge's shape do count, as do most pairs with v_O at +2. Such states weren't searched in full. A state's energy is its cell's less the perfect cell's, with its electrons exchanged at the valence band's top and no reservoir for its atoms. Its nearest atoms are in Å from its middle. An atom's moment is the spin in its share of the cell, which can be a neighbour's dangling bond's. A small v is a vacancy.", "notes_with_values_in_HSE06_unless_they_name_another_method": ["Some of these results are doubtful; see the notes after them."], "band_gap_eV": {"HSE06": 1.1, "r2SCAN": 0.77}, "binding_energies": {"at_fixed_charge": [{"reaction": "As_Si(+1) + F_i(+1) → As_Si–F_i(+2)", "binding_eV": {"HSE06": -0.32, "r2SCAN": -0.3, "r2SCAN_in_the_large_cell": -0.3}}, {"reaction": "As_Si(+1) + F_i(-1) → As_Si–F_i(0)", "binding_eV": {"HSE06": 0.35, "r2SCAN": 0.36, "r2SCAN_in_the_large_cell": 0.35}}], "by_fermi_level_in_HSE06": [{"fermi_level": "the valence band's top", "reaction": "As_Si(+1) + F_i(+1) → As_Si–F_i(+2)", "binding_eV": {"HSE06": -0.32}}, {"fermi_level": "mid-gap", "reaction": "As_Si(+1) + F_i(-1) → As_Si–F_i(0)", "binding_eV": {"HSE06": 0.35}}, {"fermi_level": "the conduction band's bottom", "reaction": "As_Si(+1) + F_i(-1) → As_Si–F_i(0)", "binding_eV": {"HSE06": 0.35}}], "between_neutral_defects_in_HSE06": {"binding_eV": {"HSE06": 1.45}, "with_their_carriers_in_the_crystal": ["As_Si(+1)", "F_i(-1)"]}}, "stable_charges_in_HSE06": [2, 0], "charge_transition_levels": [{"transition": "(+2/0)", "above_valence_band_eV": {"HSE06": 0.03, "r2SCAN": -0.19, "r2SCAN_in_the_large_cell": -0.18}, "below_conduction_band_in_HSE06_eV": 1.06}], "levels_of_metastable_charges_between": [{"transition": "(+2/+1)", "above_valence_band_eV": {"HSE06": 0.37, "r2SCAN": 0.14}, "below_conduction_band_in_HSE06_eV": 0.72}], "parts_alone": {"As_Si": {"stable_charges_in_HSE06": [1], "charge_transition_levels": []}, "F_i": {"stable_charges_in_HSE06": [1, -1], "charge_transition_levels": [{"transition": "(+1/-1)", "above_valence_band_eV": {"HSE06": 0.37, "r2SCAN": 0.14, "r2SCAN_in_the_large_cell": 0.15}, "below_conduction_band_in_HSE06_eV": 0.72}], "levels_of_metastable_charges_between": [{"transition": "(+1/0)", "above_valence_band_eV": {"HSE06": 0.83}, "below_conduction_band_in_HSE06_eV": 0.26}]}}, "states": [{"method": "HSE06, with r²SCAN's change to the finer mesh in its energy", "charge": 2, "stable_for_fermi_levels_eV": [0.0, 0.03], "net_spin_μB": 0, "structure": "One As lies on a 4-fold site of Si, with 4 Ge at 2.44 to 2.50 Å and 1 F at 3.03 Å. One F lies between the sites, with 1 Si at 1.70 Å and 1 Ge at 1.96 Å. Those two atoms are 3.03 Å apart. Of the host's other atoms, these have drawn apart: Ge–Si from 2.40 to 3.61 Å.", "energy_eV": {"HSE06": -5028.148}, "of_which_Kumagai_Oba_correction_eV": 0.451, "nearest_atoms": ["As -1.06 0.22 -1.06", "F 1.06 -0.22 1.06", "Si 2.12 0.56 2.13", "Ge 0.08 -1.61 0.08", "Ge -2.47 -1.23 -2.46", "Ge -2.38 1.67 0.51", "Ge 0.50 1.67 -2.37", "Ge 3.34 1.74 0.47", "Ge 0.47 1.74 3.35", "Ge 3.29 -1.14 3.29", "Si 1.87 -2.64 -1.07", "Si -1.07 -2.64 1.88"]}, {"method": "HSE06, with r²SCAN's change to the finer mesh in its energy", "charge": 1, "stable_for_fermi_levels_eV": null, "net_spin_μB": 1, "structure": "One Ge lies between the sites, with 1 F at 2.23 Å, 2 Si at 2.36 to 2.37 Å and 1 As at 2.45 Å. One F lies between the sites, with 1 Si at 1.64 Å. One As lies on a 4-fold site of Si, with 4 Ge at 2.45 to 2.48 Å and 1 F at 3.02 Å. A 4-fold site of Ge is empty, 1.05 Å from the Ge, 1.18 Å from the F and 2.54 Å from the As. Its largest moments, in μB, are 0.35 on Ge.", "energy_eV": {"HSE06": -5027.777}, "of_which_Kumagai_Oba_correction_eV": 0.132}, {"method": "HSE06, with r²SCAN's change to the finer mesh in its energy", "charge": 0, "stable_for_fermi_levels_eV": [0.03, 1.1], "net_spin_μB": 0, "structure": "One As lies on a 4-fold site of Si, with 4 Ge at 2.45 to 2.52 Å and 1 F at 2.59 Å. One F lies between the sites, with 1 Si at 1.83 Å. Those two atoms are 2.59 Å apart.", "energy_eV": {"HSE06": -5028.078}, "of_which_Kumagai_Oba_correction_eV": 0, "nearest_atoms": ["As -0.79 -0.65 -0.79", "F 0.79 0.65 0.79", "Si 1.85 -0.39 1.85", "Ge -2.22 -2.03 -2.22", "Ge -2.18 0.84 0.67", "Ge 0.67 0.84 -2.18", "Ge 0.66 -2.10 0.66", "Si -0.74 2.20 2.06", "Si 2.06 2.20 -0.74", "Ge 0.61 0.82 3.51", "Ge 3.52 0.82 0.61", "Ge 0.63 3.59 0.63"], "next_state_found": {"method": "HSE06", "higher_by_eV": {"HSE06": 0.34}, "net_spin_μB": 0, "structure": "One As lies on a 4-fold site of Si, with 4 Ge at 2.47 to 2.62 Å. One F lies between the sites, with 4 Ge at 2.02 to 2.48 Å. Those two atoms are 4.64 Å apart."}}], "search": {"charges_tried": [-2, -1, 0, 1, 2, 3, 4], "r2SCAN_relaxations_in_the_small_cell": 395, "r2SCAN_relaxations_in_the_main_cell": 31, "HSE06_relaxations": 7}, "host_crystal": {"lattice": "relaxed in r²SCAN", "primitive_cell_Å": ["2.7725 -2.7725 0.0000", "-2.7725 0.0000 -2.7724", "2.7725 2.7725 0.0000"], "atoms_Å": ["Ge 2.7725 2.7725 0.0000", "Si 1.3863 -1.3863 -1.3862"], "static_permittivity_in_r2SCAN_xx_yy_zz": [13.0, 13.0, 13.0], "supercells": {"small": {"atoms": 64, "nearest_image_Å": 11.1}, "main": {"atoms": 216, "nearest_image_Å": 16.6, "matrix": [[3, 6, 3], [3, 0, 3], [3, 0, -3]], "k_point": [0.23, -0.23, -0.25]}, "large": {"atoms": 512, "nearest_image_Å": 22.2}}}, "notes_on_the_results": {"notes_with_values_in_HSE06_unless_they_name_another_method": ["As_Si–F_i(+2) is metastable: in r²SCAN the same atoms are 0.25 eV lower as another defect, which isn't counted and wasn't itself searched. There: One Ge lies on a 4-fold site of Si, with 1 Si at 2.36 Å and 3 Ge at 2.44 to 2.46 Å. One Si lies 0.54 Å from a 4-fold site of Ge, with 1 F at 1.74 Å, 1 Si at 2.33 Å, 1 Ge at 2.36 Å and 1 As at 2.38 Å. One As lies on a 4-fold site of Si, with 1 Si at 2.38 Å, 3 Ge at 2.46 to 2.51 Å and 1 F at 2.99 Å. One F lies between the sites, with 2 Si at 1.74 to 1.78 Å.", "F_i(+1) is metastable: in r²SCAN the same atoms are 0.20 eV lower as another defect, which isn't counted and wasn't itself searched. There: One Si lies 0.56 Å from a 4-fold site of Ge, with 1 F at 1.76 Å, 2 Si at 2.33 Å and 1 Ge at 2.37 Å. One F lies between the sites, with 2 Si at 1.75 to 1.76 Å. One Ge lies on a 4-fold site of Si, with 1 Si at 2.37 Å and 3 Ge at 2.43 to 2.45 Å.", "In r²SCAN, at some Fermi levels, the atoms of F_i are lower as another defect of charge +1, which isn't counted. There: One Si lies 0.56 Å from a 4-fold site of Ge, with 1 F at 1.76 Å, 2 Si at 2.33 Å and 1 Ge at 2.37 Å. One F lies between the sites, with 2 Si at 1.75 to 1.76 Å. One Ge lies on a 4-fold site of Si, with 1 Si at 2.37 Å and 3 Ge at 2.43 to 2.45 Å."]}, "run_times": ["search of many r²SCAN relaxations, four at a time, in the small cell, 11 runs (64 to 65 atoms): 673 to 1,908 s each on 16 vCPUs (AMD EPYC).", "r²SCAN relaxation, in the main cell, 32 runs: 5 to 11 s each on one H100.", "HSE06 band edges, in the primitive cell (2 atoms): 12 s on 32 vCPUs (AMD EPYC).", "r²SCAN band edges, in the primitive cell, 2 runs (2 atoms): 7 to 19 s each on 32 vCPUs (AMD EPYC).", "HSE06 relaxation, in the main cell, 8 runs: 10 to 33 s each on one H100.", "r²SCAN single point, in the main cell on 2×2×2 k-points, 9 runs: 7 to 14 s each on one H100.", "r²SCAN single point, in the main cell, 3 runs: 4 to 6 s each on one H100.", "r²SCAN relaxation, in the large cell, 3 runs: 13 to 19 s each on one H100."]}